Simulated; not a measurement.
{"formula": "Ta4GaSiC2", "space_group": "P-6m2", "property": "optical response and colour of a metal", "method": {"name": "r²SCAN", "program": "dft", "known_error": "In our tests on 21 metals, its reflectance near 633 nm missed the measured one by 4 percentage points in the median, but by 19 to 28 in copper, TiN and AuAl₂, and in an earlier test by 38 in VN."}, "notes": ["The spectrum is that of independent particles, without local fields or spin–orbit coupling. The free electrons' damping isn't calculated, but taken as 0.1 eV. The transitions between bands are smeared by 0.1 eV, and their lifetimes, which would smooth peaks and dips, are left out.", "A reflectance is a flat surface's at normal incidence, and the colour is that of its mirror reflection in daylight. They and ε are means over polarisations. The film is free-standing and has that mean ε, and the sunlight is AM1.5G. The sphere is far smaller than the wavelength, and a value for a range is a mean over photon energy.", "The lowest plasmon is taken as the first energy at which ε₁ rises through zero with an ε₂ under 2, or under 5 if that zero is sharp. The strongest peak of energy loss can lie far higher. Over 8 eV ε₁ often grazes zero, so the plasmon can be many eV wide, and another zero could have counted. Its energy hasn't been tested against measurement."], "values": {"unscreened_plasma_energy_of_free_electrons_eV": 4.26, "least_unscreened_plasma_energy_over_polarisations_eV": 2.81, "polarisation_of_plasmon_and_onset": "across c", "lowest_plasmon_eV": 21.56, "interband_onset_eV": null, "reflectance_percent": {"450 nm": 45, "550 nm": 51, "633 nm": 55, "650 nm": 56}, "permittivity_at_633_nm": {"ε1": -0.41, "ε2": 22}, "interband_ε2": {"0.5 eV": 30, "0.75 eV": 39, "1 eV": 37, "1.25 eV": 32, "1.5 eV": 29, "2 eV": 21, "3 eV": 15, "5 eV": 10}, "plasmonic_quality_−ε1/ε2_at_633_nm": 0.02, "colour_CIELAB": {"L*": 77, "a*": 2, "b*": 7, "C*": 7}, "sunlight_absorbed_by_an_opaque_piece_percent": 44, "daylight_through_a_10_nm_film_percent": 25, "width_of_hyperbolic_range_eV": 0.0, "absorption_of_a_small_sphere_in_water_um2_per_um3": {"400 to 700 nm": 14, "700 to 1350 nm": 4.5}, "mean_interband_ε2_from_800_to_2500_nm": 34}, "structure": {"cell": {"a": 3.167, "c": 12.848}, "sites": [["Ta", "2g", 0, 0, 0.3524], ["Ta", "2h", "1/3", "2/3", 0.1646], ["Ga", "1a", 0, 0, 0], ["Si", "1d", "1/3", "2/3", 0.5], ["C", "2i", "2/3", "1/3", 0.2573]], "relaxed_in": "r²SCAN", "starting_structure": "a calculated one from the Open Quantum Materials Database"}, "ground_state": {"method": "r²SCAN", "program": "dft", "energy_above_hull_meV_per_atom": 57, "magnetic_order": "none"}, "notes_on_the_results": {"notes": ["The free electrons' plasma energy is 4.26 eV (4.8 across c and 2.8 along c). The plasmon is given for light polarised across c, where the crystal conducts best. That polarisation's ε₁ first rises through zero at 1.09 eV, but with an ε₂ of 25 that is too damped to count as a plasmon. The lowest zero that is sharp, or has little loss, is the plasmon at 21.56 eV.", "Up to 8 eV, the mean ε₂ of the transitions between bands has local peaks of 39 at 0.8 eV and 10 at 7.1 eV. For light polarised across c, the ε₂ of the transitions between bands is already over 1 at 0.3 eV, the lowest energy that is looked at, so no onset is given. A clear window, in which it stays under 1 just above the plasmon, is looked for only where the plasmon lies under 5 eV.", "At 633 nm, by axis, ε is −2.8 + 23i across c and 4.4 + 18i along c. Depending on the polarisation, it reflects 58% across c and 49% along c, a contrast of 10 points by the unrounded values.", "The absorption of a small sphere of it in water has no strong, clear peak between 0.5 and 5 eV, but rises to 46 μm² per μm³ by 5 eV. The sphere's plasmon needs ε₁ near −3.5 and a small ε₂.", "From 5.61 eV to 7.06 eV, ε₁ is negative for one polarisation and positive for another, and that is the widest of several such stretches. But to count as hyperbolic it has to be larger in size than ε₂ in both, and no such range is 0.05 eV wide. Within that stretch it comes nearest at 6.28 eV, where ε is −1.6 + 8.6i across c and 1.6 + 8.4i along c."]}, "run_times": {"this_property": ["r²SCAN single point with independent-particle optics (8 atoms, 784 k-points, 96 bands, k·p interpolation between the k-points): 70 s on 4 vCPUs (AMD EPYC)."]}}